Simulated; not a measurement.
{"step": "Mo(cyclo[C(CH2)CHCHCHCHCH])* → Mo* + cyclo[C(CH2)CHCHCHCHCH]*", "face": "Mo(110)", "about": "Part of a network of reactions for the thermal atomic layer deposition of Mo on itself. The slab was cut from the crystal at rev-vdW-DF2's lattice (a = 3.149 Å), and is 6.7 Å thick, with its lowest 50% of atoms held. In rev-vdW-DF2's tests of this slab with Cl, CO and an adatom, a finer k-mesh than the energies' moved an energy of adsorption by up to 0.03 eV (1.5%), a wider cell (where the site was the same) by 0.02 eV (0.8%), and more held layers by 0.02 eV (0.9%), where the percentages are of those energies' mean size. ", "method": "Plane-wave PAW DFT in our DFT code. rev-vdW-DF2 made the structures and vibrations, from starts that learned potentials proposed, and r²SCAN+rVV10, optB88-vdW and RPBE are single points on those structures. optB88-vdW is close kin to rev-vdW-DF2, so their agreement shows little, and RPBE has no dispersion, so it binds large fragments too weakly. A star marks what is adsorbed. Each fragment is alone in its cell on a clean face, where a film that grows is crowded and rough. Energies are electronic, with no zero-point energy unless they say so. The slab is Mo64, with its lowest 32 atoms held, in a cell of 1.12 nm² by 22.5 Å, with a dipole correction. Its k-mesh is 2×2 shifted for structures and 3×3 for energies, which are extrapolated from a Gaussian smearing of 0.2 eV. Each energy had a search for lower electronic states. rev-vdW-DF2's also tested for a magnet, and the other methods have spin only where it found one. Wavenumbers are with the slab held still, so by the reduced mass the stretch of a bond to one of its atoms is too low, by up to about half where that atom is much the lighter. Reactants and products are each at their lowest found, and apart, from runs that aren't among those timed here. Atoms count as bonded within 1.22 times the sum of their covalent radii plus 0.1 Å, and hollows of different stacking aren't told apart.", "search": "The learned potential PET-MAD began 32 scans, and refined the lowest, which it also tried at 24 other places. Another learned potential climbed from 32 copies of the lowest tops. DFT tried 1 of the lowest paths, and a lower one may exist. Moves between sites and conformers are taken to be faster than the step. One calculator jumped between all these structures, which is the likely cause of any warning on its trajectory's energy.", "known_errors": ["Against 15 barriers of small molecules on Ru, Rh, Ir and NiAl, derived from measurements (three are those of functionals that match molecular beams, one of them RPBE), the mean absolute error was 0.41 eV (46% of the mean size) in rev-vdW-DF2, 0.50 (55%) in r²SCAN+rVV10, 0.35 (39%) in optB88-vdW and 0.16 (18%) in RPBE. On average rev-vdW-DF2 put the 7 from the gas 0.56 eV (77%) too low, the 5 splittings on the surface 0.29 eV (31%) too low and the 3 recombinations 0.28 eV (22%) too high. In rev-vdW-DF2, 29 differences between them of over 0.2 eV (0.87 on average) were 58% off, and 86% had the right sign. So rev-vdW-DF2 missed our pass mark (0.2 eV and 25%, with differences under 50% off and 85% right in sign). RPBE met it. Trends between faces are barely tested. No measured case had a halogen, a precursor or a large ligand, or was on Mo or a silicide.", "In all 26 whole reactions that were checked against tabulated enthalpies (of metal halides, carbonyls and RuO₄), all four methods put the way from the gaseous precursor to the film too far uphill, by a mean 1.6 to 1.9 eV a molecule (47% to 57% of the mean size). Their spread doesn't show this error, and how it's shared among the steps is unknown.", "A random 162 steps were searched again on PET-MAD alone, about three times as hard and from another seed. In rev-vdW-DF2 its top was over 0.1 eV lower (about 14% of a typical barrier) in 24, and that much higher in 11. Only 10 of the lower ones were converged saddles that lead to the products, and those were at most 0.5 eV lower.", "As a test of the program alone, VASP made r²SCAN+rVV10 single points on the same structures for 1099 steps of smaller fragments without spin. Its barriers differed from our DFT code's by a mean 0.004 eV (0.6% of their mean size), and by at most 0.03."], "outcome": "The top is a saddle that was converged on DFT's forces, with a negative curvature along its mode. DFT relaxations from its two sides gave the structures before and after it. Those could stop at 0.05 eV/Å, so either may be a shelf and no true minimum.", "top_above_the_reactants_eV": {"rev-vdW-DF2": 0.65, "r²SCAN+rVV10": 0.65, "optB88-vdW": 0.61, "RPBE": 0.6, "range": "0.05 eV, 8% of their mean size (0.04 eV without RPBE)"}, "reaction_energy_eV": {"rev-vdW-DF2": -0.05, "r²SCAN+rVV10": -0.05, "optB88-vdW": -0.09, "RPBE": -0.16, "range": "0.11 eV, of values near zero (0.04 eV without RPBE)", "signs": "agree"}, "rates": {"about": "By transition-state theory, at kT/h over the highest in free energy of the top and the two sides, with no tunnelling, diffusion or count of equivalent paths. Where two fragments meet, a constant is per site, and is to be multiplied by both coverages. The adsorbate's atoms vibrate harmonically on a rigid slab, with imaginary modes and those under 50 cm⁻¹ raised to that, which understates the entropy of what is loosely bound.", "°C": [200, 300, 400], "forward": {"rev-vdW-DF2_zero_point_change_to_the_top_eV": -0.01, "rev-vdW-DF2_prefactor_over_the_top_at_300_°C_per_s": "4.8e+12", "log10_rate_constant_per_s": {"rev-vdW-DF2": [5.9, 7.1, 7.9], "r²SCAN+rVV10": [5.8, 7.0, 7.9], "optB88-vdW": [6.3, 7.4, 8.2], "RPBE": [6.3, 7.5, 8.3], "range": [0.5, 0.5, 0.4], "range_without_RPBE": [0.5, 0.4, 0.3]}}, "backward": {"rev-vdW-DF2_zero_point_change_to_the_top_eV": -0.02, "rev-vdW-DF2_prefactor_over_the_top_at_300_°C_per_s": "1.5e+12", "log10_rate_constant_per_s": {"rev-vdW-DF2": [5.0, 6.3, 7.1], "r²SCAN+rVV10": [4.9, 6.2, 7.1], "optB88-vdW": [4.9, 6.2, 7.1], "RPBE": [4.2, 5.6, 6.6], "range": [0.8, 0.7, 0.5], "range_without_RPBE": [0.1, 0.1, 0.0]}}}, "in_rev-vdW-DF2": {"apart": {"Mo(cyclo[C(CH2)CHCHCHCHCH])*": "Mo to 4 Mo; C to 2 Mo (×4); C to 1 Mo (×3)", "Mo*": "Mo to 4 Mo", "cyclo[C(CH2)CHCHCHCHCH]*": "C to 3 Mo (×2); C to 1 Mo (×3); C to 2 Mo (×2)"}, "along_the_path": {"before": {"eV_against_the_top_on_the_structures_mesh": -0.11, "parting_Mo1–C8_Å": 2.48, "bonded": "Mo to 4 Mo; C to 3 Mo (×2); C to 1 Mo (×3); C to 2 Mo (×2)"}, "top": {"eV_against_the_top_on_the_structures_mesh": 0.0, "parting_Mo1–C8_Å": 2.97, "bonded": "Mo to 4 Mo; C to 3 Mo (×2); C to 1 Mo (×3); C to 2 Mo (×2)"}, "after": {"eV_against_the_top_on_the_structures_mesh": -0.54, "parting_Mo1–C8_Å": 4.05, "bonded": "Mo to 4 Mo; C to 3 Mo (×2); C to 1 Mo (×3); C to 2 Mo (×2)"}}, "at_the_top": {"bonds_to_the_slab_Å": {"Mo1–Mo(s)": [2.32, 2.38, 2.97, 3.13], "C2–Mo(s)": [2.28, 2.62, 2.66], "C5–Mo(s)": [2.16], "C6–Mo(s)": [2.51, 2.61], "C8–Mo(s)": [2.18], "C10–Mo(s)": [2.54, 2.54, 2.7], "C12–Mo(s)": [2.23], "C14–Mo(s)": [2.53, 2.64]}, "own_bonds_Å": {"C2–C5": 1.47, "C5–C6": 1.45, "C6–C8": 1.45, "C8–C10": 1.47, "C10–C12": 1.47, "C5–C14": 1.45, "C12–C14": 1.43}, "bader_charge_e": -1.4, "bader_charges_e": {"Mo1": -0.02, "C2": -0.35, "C5": -0.14, "C6": -0.19, "C8": -0.21, "C10": -0.25, "C12": -0.18, "C14": -0.18}, "work_function_eV": {"clean": 4.84, "with_it": 3.93}, "d_band_centre_of_the_bonded_atoms_when_clean_eV": -0.21, "largest_move_of_a_slab_atom_Å": 0.2, "wavenumbers_cm-1": "78i 83 122 134 157 234 242 252 294 346 383 496 506 547 561 628 653 673 716 768 816 825 848 895 926 961 976 1012 1037 1080 1153 1219 1265 1287 1313 1326 1353 1393 2786 2812 2840 2857 2975 2980 3070", "structure_Å": "Mo1 0.00 0.00 1.83; C2 1.61 -6.07 1.98; H3 1.50 -7.12 2.32; H4 2.59 -5.67 2.34; C5 0.45 -5.21 2.24; C6 0.62 -3.76 2.21; H7 1.60 -3.38 2.53; C8 -0.52 -2.88 2.34; H9 -0.47 -2.05 3.08; C10 -1.84 -3.47 2.05; H11 -2.71 -2.84 2.33; C12 -2.04 -4.91 2.28; H13 -2.95 -5.25 2.78; C14 -0.89 -5.76 2.22; H15 -1.00 -6.81 2.53; Mo(s) -0.34 -2.64 0.18; Mo(s) -1.36 -0.16 -0.04; Mo(s) 1.55 -0.18 0.03; Mo(s) 0.59 2.33 0.07; Mo(s) 0.60 -5.29 0.09; Mo(s) 1.50 -7.88 0.09; Mo(s) 3.32 -5.38 0.06; Mo(s) -2.16 -5.29 0.08; Mo(s) -3.11 -2.68 0.00"}}, "doubts": ["Some of these results are doubtful; see the notes after them."], "notes_on_the_results": {"doubts": ["Mo(cyclo[C(CH2)CHCHCHCHCH])* has a ring that lies on the slab, and holds its Mo by only one carbon, so it's well on the way to splitting."]}, "run_times": ["a search for a fragment's poses with the learned potential PET-MAD (79 atoms): 685 s on 16 vCPUs (AMD EPYC).", "a search for a step's saddles with the learned potential PET-MAD (79 atoms): 555 s on 16 vCPUs (AMD EPYC).", "rev-vdW-DF2 search for a saddle and its ends in our DFT code, with the learned potential PET-MAD choosing the steps (79 atoms): 617 s on 16 vCPUs (AMD EPYC).", "rev-vdW-DF2 relaxation of a slab in our DFT code (64 atoms): 29 s on 16 vCPUs (AMD EPYC).", "rev-vdW-DF2 single point on a slab in our DFT code, with a search for lower electronic states, 3 runs (64 to 79 atoms): 19 to 405 s each on 16 vCPUs (AMD EPYC).", "r²SCAN+rVV10 single point on a slab in our DFT code, with a search for lower electronic states, 2 runs (64 to 79 atoms): 123 to 278 s each on 16 vCPUs (AMD EPYC).", "optB88-vdW single point on a slab in our DFT code, with a search for lower electronic states, 2 runs (64 to 79 atoms): 37 to 117 s each on 16 vCPUs (AMD EPYC).", "RPBE single point on a slab in our DFT code, with a search for lower electronic states, 2 runs (64 to 79 atoms): 32 to 55 s each on 16 vCPUs (AMD EPYC).", "searches for saddles and their ends with a learned potential, and not DFT (79 atoms): 24 s on one shared H100.", "rev-vdW-DF2 force constants of an adsorbate by finite differences in our DFT code, 3 runs (79 atoms): 502 to 788 s each on 16 vCPUs (AMD EPYC)."]}